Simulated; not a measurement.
{"formula": "Y2Ni3", "space_group": "Immm", "property": "plasma frequency and Fermi velocity", "method": {"name": "r²SCAN", "program": "The DFT code and BoltzTraP2 26.3.1", "known_error": "In our tests on 28 metals, its plasma frequencies missed the measured ones by 13% in the median and were mostly too high, most of all in the magnets Fe and FeSn, at 1.7 and 2.6 times the measured."}, "notes": ["BoltzTraP2 interpolated the bands from 369 irreducible k-points. The sums over the Fermi surface are at 300 K, without spin–orbit coupling. The plasma frequency is Drude's, unscreened. All electrons are taken to have one mean free path λ, which isn't calculated. Correlations that make electrons heavier are left out.", "These are the figures of the magnetic order that is given, and can change much with that order."], "caution": "The crystal's structure or ground state is in some doubt; see the notes after the results.", "values": {"plasma_frequency_eV": 3.14, "rms_fermi_velocity_1e5_m_per_s": 2.56, "resistivity_times_mean_free_path_1e-16_ohm_m2": 14.3, "lowest_plasma_frequency_eV": 2.78, "highest_plasma_frequency_eV": 3.57, "resistivity_times_mean_free_path_along_best_axis_1e-16_ohm_m2": 11.5, "resistivity_times_mean_free_path_along_worst_axis_1e-16_ohm_m2": 17.2, "spin_polarisation_of_current_percent": 9}, "structure": {"cell": {"a": 4.172, "b": 5.042, "c": 8.238}, "sites": [["Y", "4i", 0, 0, 0.3039], ["Ni", "2b", 0, 0.5, 0.5], ["Ni", "4g", 0, 0.2507, 0]], "relaxed_in": "r²SCAN", "starting_structure": "a calculated one from the Alexandria database"}, "ground_state": {"method": "r²SCAN", "program": "dft", "energy_above_hull_meV_per_atom": 31, "magnetic_order": "ferromagnetic", "kind_of_order_is_decided_in_this_method": false}, "notes_on_the_results": {"notes": ["The plasma frequency is 3.57 eV along a, 3.03 along c and 2.78 along b, with a root mean square of 3.14.", "The resistivity times λ is 11.5 × 10⁻¹⁶ Ω m² along a, 15.2 along c and 17.2 along b, with a harmonic mean of 14.3.", "The mean plasma frequency is 2.32 eV for the majority spin and 2.12 eV for the minority spin, which add in squares. In these sums the two spins have 0.48 and 0.52 states per eV and atom, with root-mean-square velocities of 2.74 and 2.39 × 10⁵ m/s. With one relaxation time, the current's spin polarisation is 9%, in favour of the majority spin.", "The remaining notes are on the crystal's structure and ground state.", "Another structure of this formula, one built by analogy with a form of La₂Ni₃, in space group Cmce, lies 18 meV per atom below the crystal.", "The magnetic order is undecided, since the lowest states are too close to rank with confidence. DFT often gives a metal weak moments that the real one lacks, so this one's may not be real."]}, "run_times": {"this_property": ["r²SCAN single point with band energies, 3 runs (5 atoms, 960 k-points, spin-polarised): from 14 s (bands at 320 k-points) to 16 s (bands at 369 k-points) on 16 vCPUs (AMD EPYC), summing to 46 s.", "BoltzTraP2, band interpolation and Boltzmann transport, 2 runs (5 atoms, 10 bands): 6 s (152 irreducible k-points) and 6 s (369 irreducible k-points) on 4 vCPUs (AMD EPYC).", "Together these used 13 vCPU-minutes."]}}